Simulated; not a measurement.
{"formula": "Rb4BeSb2", "space_group": "R-3m", "property": "refractive index and optical absorption", "method": {"name": "r²SCAN+rVV10 by independent particles, moved to HSE06's gap, without excitons, local fields, phonons or spin–orbit coupling", "program": "dft", "known_error": "In our tests on 54 crystals with direct gaps over 1.2 eV, it missed the refractive index measured below the gap by 3% on average, while Abbe numbers were about a quarter too high, and absorption near the edge was often only half the measured."}, "notes": ["If p, d or f levels of Sb form a band edge, spin–orbit coupling mixes them, which can brighten a weak or forbidden transition, though not one that parity forbids.", "The onsets share the error of HSE06's gap. In our tests on 150 semiconductors to which it gave 1 to 4 eV, HSE06 missed the measured gap by 0.3 eV on average, and was up to about 1 eV too narrow in ionic ones.", "The remaining notes are on the crystal's structure and ground state.", "The gap in r²SCAN+rVV10 is typically 20 to 30% too narrow, by our tests."], "caution": "Some of these results are doubtful; see the notes after them.", "structure": {"cell": {"a": 6.128, "c": 28.502}, "sites": [["Rb", "6c", 0, 0, 0.208], ["Rb", "6c", 0, 0, 0.3686], ["Be", "3a", 0, 0, 0], ["Sb", "6c", 0, 0, 0.0796]], "relaxed_in": "r²SCAN+rVV10", "starting_structure": "a calculated one from the Open Quantum Materials Database"}, "values": {"refractive_index_at_long_wavelengths": 2.25, "electronic_permittivity": 5.05, "refractive_index_at_589_nm": 2.71, "refractive_index_at_589_nm_by_polarisation": {"across c": 2.43, "along c": 3.18}, "birefringence_at_long_wavelengths": 0.369, "birefringence_at_589_nm": 0.753, "abbe_number": null, "onset_of_direct_absorption_at_1_per_μm_eV": 2.28, "onset_above_band_gap_eV": 0.69, "onset_of_direct_absorption_at_10_per_μm_eV": 2.54, "direct_absorption_at_589_nm_per_μm": 0.36, "efficiency_of_an_ideal_solar_cell_0.5_μm_thick_by_direct_absorption_percent": 13.4}, "ground_state": {"method": "r²SCAN+rVV10", "program": "dft", "energy_above_hull_meV_per_atom": 0, "magnetic_order": "none"}, "notes_on_the_results": {"notes": ["Every transition is moved up by 0.26 eV, which makes the least direct gap 1.64 eV, as in HSE06. The band gap in HSE06 is 1.59 eV, and without phonons nothing is absorbed between the two.", "The transition across r²SCAN+rVV10's least direct gap, at Γ, is forbidden or nearly so: its Kane energy 2|p|²/m is under 0.01 eV. The first transition at that point whose mean Kane energy is 1 eV or more lies 0.73 eV higher.", "Direct absorption that is under 1 per μm, but can still matter in a thick piece, begins at the least direct gap of 1.64 eV.", "The polarisations' onsets lie close together: their spread, from where one reaches 1 per μm to where all do, is 0.03 eV.", "Up to 9 eV, the mean ε₂, smoothed by 0.1 eV, has peaks of 11 at 3.2 eV, 6.2 at 4.7 eV, 5.9 at 5.4 eV and 2.0 at 7.2 eV.", "Light of 589 nm lies above the direct gap, so the index there is the real part of a complex one, which we haven't tested and which can change fast with the wavelength. The mean index rises by 0.9250 from 656 to 486 nm, for an Abbe number of 1.8, which doesn't count, since the crystal absorbs at or near those wavelengths.", "Sunlight (AM1.5G) offers 25.9 mA/cm² above the band gap of 1.59 eV, of which a film 500 nm thick on a mirror, with no reflection at its front, absorbs 11.5 by direct transitions. With only the radiative loss of a perfect absorber with that gap, a film's efficiency would be 13.4%.", "Spin–orbit coupling, which is left out, narrows the least direct gap by 0.18 eV, and may move the onsets by as much. The absorption at 589 nm could then be much stronger."]}, "run_times": {"this_property": ["HSE06 single point with band energies (7 atoms, 49 k-points, bands at 3 k-points): 20 s on 16 vCPUs (AMD EPYC).", "r²SCAN+rVV10 single point with independent-particle optics (7 atoms, 64 k-points, 86 bands, k·p interpolation between the k-points): 27 s on 4 vCPUs (AMD EPYC).", "r²SCAN+rVV10 single point with independent-particle optics (7 atoms, 64 k-points, 1 k-point for the optics, 14 empty bands): 22 s on 4 vCPUs (Intel Xeon).", "Together these used 8.6 vCPU-minutes."]}}